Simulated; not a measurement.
{"formula": "CoPtGe2", "space_group": "Pmc2_1", "property": "optical response and colour of a metal", "method": {"name": "r²SCAN", "program": "dft", "known_error": "In our tests on 21 metals, its reflectance near 633 nm missed the measured one by 4 percentage points in the median, but by 19 to 28 in copper, TiN and AuAl₂, and in an earlier test by 38 in VN."}, "notes": ["The spectrum is that of independent particles, without local fields or spin–orbit coupling. The free electrons' damping isn't calculated, but taken as 0.1 eV. The transitions between bands are smeared by 0.1 eV, and their lifetimes, which would smooth peaks and dips, are left out.", "A reflectance is a flat surface's at normal incidence, and the colour is that of its mirror reflection in daylight. They and ε are means over polarisations. The film is free-standing and has that mean ε, and the sunlight is AM1.5G. The sphere is far smaller than the wavelength, and a value for a range is a mean over photon energy.", "The lowest plasmon is taken as the first energy at which ε₁ rises through zero with an ε₂ under 2, or under 5 if that zero is sharp. The strongest peak of energy loss can lie far higher. Over 8 eV ε₁ often grazes zero, so the plasmon can be many eV wide, and another zero could have counted. Its energy hasn't been tested against measurement.", "The remaining notes are on the crystal's structure and ground state.", "r²SCAN puts the magnetic metals Cr, Fe and Co too low in energy beside many of their compounds, so one that has been made can seem unstable, most of all where that element is among its competing phases."], "structure": {"cell": {"a": 3.525, "b": 6.123, "c": 5.399}, "sites": [["Co", "2a", 0, 0.0432, 0], ["Pt", "2b", 0.5, 0.4375, -0.002], ["Ge", "2a", 0, 0.3095, 0.3177], ["Ge", "2b", 0.5, 0.1406, 0.6963]], "relaxed_in": "r²SCAN", "starting_structure": "a guess, made by putting other elements into a structure that a learned potential had relaxed, and scaling its cell"}, "values": {"unscreened_plasma_energy_of_free_electrons_eV": 3.52, "least_unscreened_plasma_energy_over_polarisations_eV": 2.48, "polarisation_of_plasmon_and_onset": "along a", "lowest_plasmon_eV": 19.53, "interband_onset_eV": null, "reflectance_percent": {"450 nm": 48, "550 nm": 53, "633 nm": 55, "650 nm": 55}, "permittivity_at_633_nm": {"ε1": 10, "ε2": 27}, "interband_ε2": {"0.5 eV": 5.9, "0.75 eV": 12, "1 eV": 15, "1.25 eV": 20, "1.5 eV": 22, "2 eV": 26, "3 eV": 16, "5 eV": 13}, "colour_CIELAB": {"L*": 78, "a*": 0, "b*": 4, "C*": 4}, "sunlight_absorbed_by_an_opaque_piece_percent": 49, "daylight_through_a_10_nm_film_percent": 20, "width_of_hyperbolic_range_eV": 0.12, "absorption_of_a_small_sphere_in_water_um2_per_um3": {"400 to 700 nm": 11, "700 to 1350 nm": 3.0}, "mean_interband_ε2_from_800_to_2500_nm": 15}, "ground_state": {"method": "r²SCAN", "program": "dft", "energy_above_hull_meV_per_atom": 8, "magnetic_order": "none"}, "notes_on_the_results": {"notes": ["The free electrons' plasma energy is 3.52 eV (4.9 along a, 2.6 along b and 2.5 along c). The plasmon is given for light polarised along a, where the crystal conducts best. That polarisation's ε₁ first rises through zero at 0.81 eV, but with an ε₂ of 17 that is too damped to count as a plasmon. The lowest zero that is sharp, or has little loss, is the plasmon at 19.53 eV.", "Up to 8 eV, the mean ε₂ of the transitions between bands has a local peak of 27 at 1.9 eV. For light polarised along a, the ε₂ of the transitions between bands is already over 1 at 0.3 eV, the lowest energy that is looked at, so no onset is given. A clear window, in which it stays under 1 just above the plasmon, is looked for only where the plasmon lies under 5 eV.", "At 633 nm, depending on the polarisation, it reflects 58% along a, 58% along b and 48% along c, a contrast of 10 points.", "The absorption of a small sphere of it in water has no strong, clear peak between 0.5 and 5 eV, but rises to 40 μm² per μm³ by 5 eV. The sphere's plasmon needs ε₁ near −3.5 and a small ε₂.", "From 0.54 eV to 0.66 eV the crystal is hyperbolic: ε₁ is negative for one polarisation and positive for another, and in both larger in size than ε₂. The loss matters least at 0.61 eV, where ε is −28 + 18i along a, 20 + 14i along b and 11 + 7.3i along c. Its lower end is set by the positive ε₁, and just beyond it ε is 13 + 14i along b. Its upper end is set by the negative ε₁, and just beyond it ε is −17 + 17i along a.", "The remaining notes are on the crystal's structure and ground state.", "The crystal lies 8 meV per atom above another structure of this formula, one built by analogy with a form of RhPtGe₂, in space group P2_1/m."]}, "run_times": {"this_property": ["r²SCAN single point with independent-particle optics (8 atoms, 504 k-points, 252-point k-mesh for the optics, 121 bands, k·p interpolation between the k-points): 1.8 min on 4 vCPUs (Intel Xeon)."]}}